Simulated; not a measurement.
{"formula": "LuBiO4", "space_group": "P2/c", "property": "relaxed structure and formation energy", "method": {"name": "r²SCAN", "program": "dft", "known_error": "On oxides and halides in our tests, it missed measured formation enthalpies by 0.07 eV per atom and volumes by 1% on average. Its competing phases and elements may have used any of our builds. Put on one zero, their energies agreed within 0.13 meV per atom in nine of ten, but about one magnetic run in fifty ended in another state."}, "notes": ["The values with spin–orbit coupling rest on a further run, with no atom moved. All the others leave it out. In our tests on four compounds of Pb, formation energies lay 0.12 eV per atom below measured enthalpies on average without the coupling, and 0.03 below with it.", "The hull is built from a list of measured and predicted phases of these elements, in the same method. Most of those were relaxed by a learned potential and then loosely by DFT, which in a few left the potential's cell as it was.", "Without spin–orbit coupling, which lowers free atoms of Tl, Pb, Bi and Po, the cohesive energy is too high.", "A label such as O1 counts that element's sites, in the structure's order.", "The formation energy is relative to hcp Lu (ferromagnetic in r²SCAN, unlike the real metal; the moments lower that metal by about 25 meV per Lu atom), rhombohedral Bi and O₂ molecules."], "structure": {"cell": {"a": 5.184, "b": 5.415, "c": 5.404, "beta": 92.38}, "sites": [["Lu", "2e", 0, 0.2413, 0.25], ["Bi", "2f", 0.5, 0.7318, 0.25], ["O", "4g", 0.2424, 0.0502, 0.5575], ["O", "4g", 0.2463, 0.4542, -0.0341]], "relaxed_in": "r²SCAN", "before_relaxation": {"source": "a calculated one, made by putting other elements into a structure from the Materials Project or the Crystallography Open Database and relaxing it with the learned potential PET-OMat", "space_group": "P2/c", "cell": {"a": 5.25, "b": 5.586, "c": 5.424, "beta": 94.96}, "sites": [["Lu", "2e", 0, 0.2241, 0.25], ["Bi", "2f", 0.5, 0.7054, 0.25], ["O", "4g", 0.2336, 0.0655, 0.5694], ["O", "4g", 0.2544, 0.4404, 0.0107]]}}, "values": {"formation_energy_eV_per_atom": -2.18, "energy_above_hull_meV_per_atom": 0, "cohesive_energy_eV_per_atom": 5.18, "band_gap_eV": 0.97, "gap_is_direct": false, "least_direct_gap_eV": 1.02, "density_g_per_cm3": 9.82, "volume_Å3_per_atom": 12.63, "magnetic_order": "none", "formation_energy_with_spin_orbit_eV_per_atom": -2.104, "band_gap_with_spin_orbit_eV": 0.94, "least_direct_gap_with_spin_orbit_eV": 0.97, "dimensions_of_bonding": 3, "is_polar": false, "nearest_neighbours_Å": {"Bi–O": 2.04, "Lu–O": 2.29}, "neighbours": {"Lu": "8 O (4 at 2.29, 2 at 2.34 and 2 at 2.36 Å)", "Bi": "8 O (4 at 2.04 to 2.06 and 4 at 2.49 to 2.77 Å) [BiO₄ tetrahedron, angles 99 to 121°]", "O1": "2 Bi at 2.04 and 2.77 Å and 2 Lu at 2.29 Å", "O2": "2 Bi at 2.06 and 2.49 Å and 2 Lu at 2.34 and 2.36 Å"}, "shortest_distances_of_other_pairs_Å": {"Lu–Bi": 3.67, "Bi–Bi": 3.69, "Lu–Lu": 3.76}, "lowest_mixture_of_other_formulas": [{"formula": "BiO2", "space_group": "C2/c", "share_of_atoms": 0.5, "formation_energy_eV_per_atom": -1.1, "structure_is_from": "the Materials Project"}, {"formula": "Lu2O3", "space_group": "Ia-3", "share_of_atoms": 0.417, "formation_energy_eV_per_atom": -3.86, "structure_is_from": "the Materials Project"}, {"formula": "O2", "space_group": "C2/m", "share_of_atoms": 0.083, "formation_energy_eV_per_atom": -0.028, "structure_is_from": "the Materials Project"}], "energy_above_that_mixture_meV_per_atom": -19}, "notes_on_the_results": {"notes": ["DFT reaches this structure both by itself and after a learned potential has taken the relaxation's first steps. No distortion of lower symmetry was looked for, except any that an order of spins or orbitals brings, so the crystal may be unstable against one.", "Through its 8 O, Lu shares edges with 4 Lu and 8 Bi. Through its 8 O, Bi shares edges with 8 Lu and 4 Bi.", "Another structure of this formula, one built by analogy with a form of PrBiO₄, in space group P2_1/c, lies 4 meV per atom above the crystal, which counts as a tie, and its volume is about 4% larger.", "The relaxed crystal is itself among the listed phases, one built by analogy with a form of LuNbO₄.", "No moments survive from a start with parallel spins.", "The band gap is indirect, from the zone-boundary point k = (0, 0.5, 0) to Γ. The least direct gap lies at Γ. Here k is in the reciprocal axes of the conventional cell.", "Spin–orbit coupling changes the gap by at most a third, and on average narrows the direct gaps by under a third of the least one, so the bands are taken not to be inverted by it.", "At its size, the gap in r²SCAN is typically 20 to 40% too narrow, by our tests, and can be under half the real one."]}, "run_times": {"relaxation_and_ground_state": ["The learned potential PET-MAD, first guess at the structure, which DFT may not use (12 atoms): 12 s on 4 vCPUs (Intel Xeon).", "r²SCAN single point, 6 runs (12 atoms): from 9 s (90 k-points) to 33 s (250 k-points) on 4 vCPUs, summing to 1.9 min.", "r²SCAN relaxation, 3 runs (12 atoms): from 10 s (72 k-points, 7 steps) to 30 s (126 k-points, 2 steps) on 4 vCPUs (Intel Xeon), summing to 55 s.", "r²SCAN single point with band energies, 2 runs (12 atoms, 150 k-points): 9 s (bands at 25 k-points) and 16 s (bands at 227 k-points) on 4 vCPUs (AMD EPYC 9R45).", "r²SCAN+SOC single point with band energies, 2 runs (12 atoms, 90 k-points): 21 s (bands at 14 k-points) and 36 s (with a search for the band edges over many further k-points) on 4 vCPUs.", "Together these used 17 vCPU-minutes."]}}